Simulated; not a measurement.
{"formula": "C16H15ClN2O", "space_group": "P-1", "property": "band gap", "method": {"name": "HSE06, without phonons or spin–orbit coupling, but for the values that name the coupling", "program": "dft", "known_error": ""}, "notes": ["HSE06's band edges were sought on its k-mesh, at points where the ground state's bands lie at or near their edges, and where its own levels pointed to a narrower gap. So a place that symmetry doesn't fix is usually taken from those bands, and is only rough.", "Coordinates of k are in the reciprocal axes of the conventional cell."], "values": {"band_gap_eV": 2.45, "gap_type": "indirect, but nearly direct", "valence_top_at": "zone-boundary point k = (0, 0.5, −0.5)", "conduction_bottom_at": "zone-boundary point k = (0.5, −0.5, 0)", "least_direct_gap_eV": 2.46, "least_direct_gap_at": "near k = (0.31, −0.5, 0.2)", "band_gap_with_spin_orbit_eV": 2.45}, "structure": {"cell": {"a": 7.471, "b": 10.434, "c": 9.847, "alpha": 101.61, "beta": 112.83, "gamma": 95.52}, "sites": [["C", "2i", -0.0007, 0.2649, 0.0019], ["C", "2i", 0.0533, 0.8607, 0.1115], ["C", "2i", 0.0762, 0.5777, 0.8176], ["C", "2i", 0.1062, 0.2881, 0.5455], ["C", "2i", 0.1267, 0.6956, 0.9288], ["C", "2i", 0.1417, 0.1209, 0.3416], ["C", "2i", 0.103, 0.5081, 0.2266], ["C", "2i", 0.179, 0.3541, 0.0496], ["C", "2i", 0.2214, 0.9515, 0.1576], ["C", "2i", 0.2528, 0.2253, 0.4942], ["C", "2i", 0.2299, 0.4741, 0.1591], ["C", "2i", 0.2727, 0.0777, 0.2661], ["C", "2i", 0.3837, 0.1624, 0.6155], ["C", "2i", 0.4415, 0.1667, 0.2989], ["C", "2i", 0.4274, 0.8704, 0.7669], ["C", "2i", 0.4836, 0.3059, 0.3916], ["H", "2i", 0.0081, 0.211, 0.5579], ["H", "2i", 0.0155, 0.3374, 0.463], ["H", "2i", 0.0247, 0.1604, 0.2636], ["H", "2i", 0.0535, 0.1176, 0.8417], ["H", "2i", 0.0657, 0.0356, 0.3597], ["H", "2i", 0.1768, 0.5546, 0.7653], ["H", "2i", 0.185, 0.3604, 0.6562], ["H", "2i", 0.1452, 0.6008, 0.3143], ["H", "2i", 0.2657, 0.7609, 0.9607], ["H", "2i", 0.294, 0.088, 0.6387], ["H", "2i", 0.3243, 0.932, 0.1064], ["H", "2i", 0.3699, 0.5388, 0.1917], ["H", "2i", 0.3894, 0.4285, 0.5273], ["H", "2i", 0.4703, 0.2384, 0.7223], ["H", "2i", 0.4869, 0.1142, 0.579], ["O", "2i", 0.3945, 0.6069, 0.6127], ["N", "2i", 0.3247, 0.9114, 0.821], ["N", "2i", 0.3771, 0.3308, 0.4731], ["Cl", "2i", 0.3468, 0.3165, 0.9724]], "relaxed_in": "r²SCAN+rVV10", "starting_structure": "a measured one from the Crystallography Open Database"}, "ground_state": {"method": "r²SCAN+rVV10", "program": "dft", "energy_above_hull_meV_per_atom": 227, "band_gap_eV": 1.86, "magnetic_order": "none"}, "notes_on_the_results": {"notes": ["Spin–orbit coupling doesn't change the gap in r²SCAN on this structure, and so is taken not to change HSE06's.", "The remaining notes are on the crystal's structure and ground state.", "Its volume ends 7% smaller and its cell's c ends 6% shorter than in the measured structure from which it began. The calculation leaves out thermal and zero-point expansion."]}, "run_times": {"this_property": ["HSE06 single point with band energies (70 atoms, 18 k-points, bands at 8 k-points): 71 s on 32 vCPUs (Intel Xeon).", "r²SCAN single point, 2 runs (70 atoms): 11 s (18 k-points) and 35 s (60 k-points) on 16 vCPUs (Intel Xeon).", "r²SCAN single point with band energies, 3 runs (70 atoms, 18 k-points): from 18 s (bands at 15 k-points) to 38 s (bands at 65 k-points) on 16 vCPUs (Intel Xeon), summing to 77 s.", "r²SCAN+SOC single point with band energies (70 atoms, 18 k-points, with a search for the band edges over many further k-points): 49 s on 16 vCPUs (Intel Xeon).", "Together these used 84 vCPU-minutes.", "Of these, the runs added for a study of the band edges with spin–orbit coupling (methods run: r²SCAN, r²SCAN+SOC) used 46 vCPU-minutes.", "A calculation may also rest on runs that weren't added for it."]}}